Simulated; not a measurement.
{"formula": "BaSbSe2F", "space_group": "P-1", "property": "spin–orbit splittings at the band edges", "method": {"name": "r²SCAN with spin–orbit coupling", "program": "dft", "known_error": "In our tests on 11 semiconductors with no atom heavier than tellurium, r²SCAN's split-off energies were typically 5% under the measured ones (in Carrier and Wei, arXiv:cond-mat/0403409), while its gaps are usually too narrow, and its spin splittings have had only one test against measurement (Sakano et al., arXiv:1205.3005)."}, "notes": ["The bands, and so the gap, were made self-consistent with spin–orbit coupling, with no atom moved.", "The crystal has an inversion, which with time reversal keeps every level twofold, so no band's spins are split.", "Coordinates of k are in the reciprocal axes of the conventional cell.", "The remaining notes are on the crystal's structure and ground state.", "The gap in r²SCAN+rVV10 is typically 20 to 30% too narrow, by our tests."], "caution": "The crystal's structure or ground state is in some doubt; see the notes after the results.", "structure": {"cell": {"a": 6.23, "b": 6.332, "c": 13.815, "alpha": 94.9, "beta": 85.35, "gamma": 90.18}, "sites": [["Ba", "2i", 0.228, 0.0154, 0.1065], ["Ba", "2i", 0.272, 0.4761, 0.8923], ["Sb", "2i", 0.2649, -0.0307, 0.6255], ["Sb", "2i", 0.2303, 0.621, 0.3747], ["Se", "2i", 0.1628, 1.0301, 0.3716], ["Se", "2i", 0.2124, 0.5282, 0.1956], ["Se", "2i", 0.2886, 0.957, 0.8055], ["Se", "2i", 0.3446, 0.3747, 0.6176], ["F", "2i", -0.0003, 0.746, 0.9982], ["F", "2i", 0.4999, 0.2489, 0.0016]], "relaxed_in": "r²SCAN+rVV10", "starting_structure": "a calculated one from the Alexandria database"}, "values": {"r²SCAN_gap_without_the_coupling_eV": 1.45, "r²SCAN_gap_with_the_coupling_eV": 1.36, "valence_top_at": "near k = (−0.17, 0.17, 0.04)", "conduction_bottom_at": "zone-boundary point k = (0, 0.5, 0)", "valence_spin_splitting_meV": 0, "valence_spin_splitting_coefficient_α_eV_Å": 0, "conduction_spin_splitting_meV": 0, "conduction_spin_splitting_coefficient_α_eV_Å": 0}, "ground_state": {"method": "r²SCAN+rVV10", "program": "dft", "energy_above_hull_meV_per_atom": 0, "magnetic_order": "none"}, "notes_on_the_results": {"notes": ["Without the coupling, neither edge is a threefold level that lies clear of the other bands, so no split-off energy is given.", "The remaining notes are on the crystal's structure and ground state.", "The crystal's relaxation moved far from the starting structure."]}, "run_times": {"this_property": ["r²SCAN single point (20 atoms, 18 k-points): 19 s on 4 vCPUs (AMD EPYC).", "r²SCAN single point (20 atoms, 72 k-points): 19 s on 16 vCPUs (AMD EPYC).", "r²SCAN single point with band energies, 3 runs (20 atoms, 18 k-points): from 20 s (bands at 45 k-points) to 40 s (bands at 111 k-points) on 16 vCPUs (AMD EPYC), summing to 84 s.", "r²SCAN+SOC single point with band energies (20 atoms, 18 k-points, with a search for the band edges over many further k-points): 39 s on 16 vCPUs (AMD EPYC).", "Together these used 39 vCPU-minutes."]}}